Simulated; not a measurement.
{"formula": "Li3TaO4", "space_group": "C2/c", "property": "point defect", "of": {"defect": "W on Ta's site"}, "method": {"name": "HSE06 supercell at one k-point, with the atoms held where r²SCAN left them after a search in PBEsol, and corrected for its size", "program": "VASP 6.6.1, with our DFT code for the band gap and the permittivities, and pydefect 0.10.1 for the correction", "known_error": "Twenty donors' levels were 0.13 eV from measured ones on average, but the eight deeper than 0.1 eV were 0.3 off and the worst 1.2."}, "notes": ["Charges from +1 to −3 were calculated, in a supercell of 128 atoms whose images lie 9.3 Å apart. There, at one mean-value k-point, away from Γ, VASP relaxed 17 defect structures with PBEsol, and then, with r²SCAN, the best at each charge that the defect held. A relaxation stops, often at its first step in the second functional, once it is predicted to gain under 4 meV more in the first or 8 meV in the second, and that gain is counted. One that runs out of steps may have up to 50 meV left. The size correction (after Kumagai and Oba) uses a static permittivity of 14 to 21 by axis.", "Where W has a partly filled d or f shell, its levels are less sure, since its structures and spins are r²SCAN's, and a hybrid too can misplace such a shell.", "Only the nearest neighbours are listed, so longer bonds may be left out.", "The remaining notes are on the crystal's structure and ground state.", "In a wide-gap oxide of Ti, V, Nb, Ta, Mo or W, the gap in r²SCAN is typically 0 to 15% below the measured edge of absorption, by our tests."], "caution": "Some of these results are doubtful; see the notes after them.", "structure": {"cell": {"a": 8.478, "b": 8.494, "c": 9.28, "beta": 117.06}, "sites": [["Li", "8f", 0.0413, 0.1023, 0.1251], ["Li", "8f", 0.1809, 0.3767, 0.3637], ["Li", "8f", 0.1869, 0.1186, 0.8862], ["Ta", "8f", 0.0796, 0.3583, 0.6248], ["O", "8f", 0.0578, 0.3904, 0.1126], ["O", "8f", 0.0606, 0.1372, 0.6179], ["O", "8f", 0.1657, 0.3762, 0.8625], ["O", "8f", 0.1956, 0.1249, 0.3678]], "relaxed_in": "r²SCAN", "starting_structure": "a measured one from the Crystallography Open Database"}, "values": {"host_band_gap_eV": 6.21, "stable_charges": [1, 0, -1, -2, -3], "transition_levels": [{"charges": "+1/0", "above_valence_band_eV": 4.17, "below_conduction_band_eV": 2.04}, {"charges": "0/-1", "above_valence_band_eV": 4.82, "below_conduction_band_eV": 1.39}, {"charges": "-1/-2", "above_valence_band_eV": 5.12, "below_conduction_band_eV": 1.09}, {"charges": "-2/-3", "above_valence_band_eV": 5.52, "below_conduction_band_eV": 0.7}]}, "ground_state": {"method": "r²SCAN", "program": "our DFT code", "energy_above_hull_meV_per_atom": 0, "magnetic_order": "none"}, "notes_on_the_results": {"notes": ["VASP then ran HSE06 on five of the defect's structures and on the perfect cell, with the atoms held. Those are the states that were stable in r²SCAN or might become so, and the hybrid hasn't tested any other charge. The valence-band top is the perfect cell's highest level, moved by r²SCAN's step from its k-point to the true top, and the gap of 6.2 eV is HSE06's by our DFT code. These values leave out spin–orbit coupling, which narrows the ground state's gap by 0.05 eV.", "As the Fermi level rises through the gap, the defect's charge goes from +1 to 0, then −1, then −2, then −3. (+1/0) lies 4.17 eV above the valence-band top and 2.04 eV below the conduction-band bottom. (0/−1) lies 4.82 eV above the valence-band top and 1.39 eV below the conduction-band bottom. (−1/−2) lies 5.12 eV above the valence-band top and 1.09 eV below the conduction-band bottom. (−2/−3) lies 5.52 eV above the valence-band top and 0.70 eV below the conduction-band bottom.", "Counting from the valence-band top, the study from r²SCAN's energies, in the same gap, has (+1/0) at 4.35 eV; (0/−1) at 4.82 eV; (−1/−2) at 5.18 eV; (−2/−3) at 5.53 eV.", "At a charge of +1, it has 6 O at 1.82 to 2.08 Å, where Ta had 6 O at 1.88 to 2.14 Å. At a charge of 0, with one unpaired electron and 80% of the atoms' spin on one W, it has 6 O at 1.83 to 2.12 Å, where Ta had 6 O at 1.88 to 2.14 Å. At a charge of −1, it has 6 O at 1.83 to 2.10 Å, where Ta had 6 O at 1.88 to 2.14 Å. At a charge of −2, with one unpaired electron and 77% of the atoms' spin on one W, it has 6 O at 1.92 to 2.14 Å, where Ta had 6 O at 1.88 to 2.14 Å, and lies 0.3 Å off the site. At a charge of −3, it has 6 O at 2.02 to 2.16 Å, where Ta had 6 O at 1.88 to 2.14 Å, and lies 0.3 Å off the site.", "In the study in r²SCAN, the last electron at a charge of −2 and −3 is bound hardly more deeply, if at all, than one that traps itself in the perfect crystal, which gains 1.01 eV with its self-interaction avoided. So it may belong or pass to the host, and those charges may not be stable. In such a compound of Ta, HSE06's gap may be too wide as well as too narrow, and the levels' depths err with it."]}, "run_times": {"this_property": ["Our DFT code, r²SCAN single point (32 atoms, 32 k-points): 11 s on 4 vCPUs (AMD EPYC).", "Our DFT code, HSE06 single point with band energies (32 atoms, 18 k-points, bands at 3 k-points): 64 s on 16 vCPUs (AMD EPYC).", "Our DFT code, r²SCAN single point with band energies (32 atoms, 72 k-points, bands at 4 k-points): 7 s on 16 vCPUs (AMD EPYC).", "Our DFT code, r²SCAN DFPT Γ-point phonons, permittivity and Born charges with their ground state (32 atoms, 32 k-points, further k-points of its own for the field's response): 52 s on 16 vCPUs (AMD EPYC).", "pydefect, finite-size charge corrections, 22 runs: 2 to 6 s each on 4 vCPUs, summing to 73 s.", "Its runs, timed or not, include those on the perfect crystal, and the semilocal search for the defect's structures."]}}